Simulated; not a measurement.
{"formula": "Ag2Cr3NbS8", "space_group": "P2/m", "property": "magnetic ordering temperature, exchange couplings and magnons", "method": {"name": "r²SCAN fit to collinear orders' energies, with a classical Monte Carlo", "program": "The DFT code and UppASD 6.0.2", "known_error": "On insulators in our tests, it came within a quarter of the measured ordering temperature for 8 of 17, and was mostly too high."}, "notes": ["The couplings are from the energies of collinear orders, with the relaxed crystal held. 25 runs were made, in cells of up to 28 atoms. The k-meshes have 36 to 72 points.", "The magnons are from linear spin-wave theory without anisotropy.", "The Curie–Weiss temperature is much rougher than an ordering temperature, and can have the wrong sign where couplings compete.", "A coupling's neighbours are the number of such pairs that an atom of its first site has, on average.", "With the same couplings, quantum spins S would have mean-field and Curie–Weiss temperatures (S + 1)/S times as large as these classical ones.", "For Cr, Mn, Fe and Ni, r²SCAN's couplings are about 1.2 to 2.2 times too strong (judging by Alaei et al., arXiv:2504.15764). Classical spins order too low, which partly hides that in the temperature.", "An element's sites are numbered as they come in the structure.", "The remaining notes are on the crystal's structure and ground state.", "r²SCAN can choose the wrong magnetic order, or give one to a crystal that really has none."], "caution": "The crystal's structure or ground state is in some doubt; see the notes after the results.", "structure": {"cell": {"a": 6.003, "b": 6.951, "c": 6.559, "beta": 96.86}, "sites": [["Ag", "1a", 0, 0, 0], ["Ag", "1b", 0, 0.5, 0], ["Cr", "1c", 0, 0, 0.5], ["Cr", "2l", 0.5, 0.2507, 0.5], ["Nb", "1f", 0, 0.5, 0.5], ["S", "2m", 0.3091, 0, 0.3019], ["S", "2n", 0.3152, 0.5, 0.2878], ["S", "4o", 0.1974, 0.2456, 0.7144]], "relaxed_in": "r²SCAN", "starting_structure": "a calculated one from the Materials Project"}, "values": {"neel_temperature_K": 97, "mean_field_temperature_K": 142, "curie_weiss_temperature_K": 27, "model_keeps_the_order": true, "magnon_bandwidth_meV": 35, "fastest_magnon_speed_km_per_s": 7.8, "slowest_magnon_speed_km_per_s": 3.1, "mean_spins_with_what_they_induce_μB": {"Cr1": 3.0, "Cr2": 3.0}, "chief_couplings": [{"pair": "Cr2–Cr2", "distance_Å": 3.47, "neighbours": 1, "spins": "opposed", "J_meV": -3.84}, {"pair": "Cr2–Cr2", "distance_Å": 3.49, "neighbours": 1, "spins": "parallel", "J_meV": 7.4}, {"pair": "Cr2–Cr2", "distance_Å": 6.0, "neighbours": 2, "spins": "parallel", "J_meV": 2.31}, {"pair": "Cr2–Cr2", "distance_Å": 6.56, "neighbours": 2, "spins": "opposed", "J_meV": 0.2}, {"pair": "Cr2–Cr2", "distance_Å": 6.94, "neighbours": 2, "spins": "opposed", "J_meV": -4.97}, {"pair": "Cr2–Cr2", "distance_Å": 6.94, "neighbours": 2, "spins": "parallel", "J_meV": -2.32}, {"pair": "Cr2–Cr2", "distance_Å": 6.94, "neighbours": 2, "spins": "opposed", "J_meV": -1.25}, {"pair": "Cr2–Cr2", "distance_Å": 7.42, "neighbours": 2, "spins": "parallel", "J_meV": -0.27}, {"pair": "Cr2–Cr2", "distance_Å": 7.42, "neighbours": 2, "spins": "opposed", "J_meV": -0.18}, {"pair": "Cr1–Cr2", "distance_Å": 3.47, "neighbours": 4, "spins": "parallel", "J_meV": 6.25}, {"pair": "Cr1–Cr2", "distance_Å": 6.01, "neighbours": 4, "spins": "opposed", "J_meV": 0.57}, {"pair": "Cr1–Cr2", "distance_Å": 7.1, "neighbours": 4, "spins": "opposed", "J_meV": -0.62}, {"pair": "Cr1–Cr1", "distance_Å": 6.0, "neighbours": 2, "spins": "parallel", "J_meV": 0.93}, {"pair": "Cr1–Cr1", "distance_Å": 6.56, "neighbours": 2, "spins": "opposed", "J_meV": -0.4}, {"pair": "Cr1–Cr1", "distance_Å": 6.95, "neighbours": 2, "spins": "opposed", "J_meV": -5.4}]}, "ground_state": {"method": "r²SCAN", "program": "dft", "energy_above_hull_meV_per_atom": 38, "magnetic_order": "antiferromagnetic"}, "notes_on_the_results": {"notes": ["They are fitted to E = −Σ J e·e over pairs of unit vectors, so a positive J favours parallel spins. There are 15 couplings, out to 7.4 Å, which take in those of longer bonds. The fit misses the energies by 0.09 meV per spin, where those energies span 31 meV per spin.", "All of one atom's couplings add up to: Cr1 +38.6, Cr2 +35.7 meV. In such a sum each counts as positive where it favours this order. In the model, parallel spins lie 15 meV per spin above this order, with the structure held.", "In the model this order is stable against every small turn, so no spiral, canting or other order lies lower.", "The remaining notes are on the crystal's structure and ground state.", "Another structure of this formula, one from the Materials Project in space group C2, lies 27 meV per atom below the crystal.", "Without a U, the gap in r²SCAN of a compound with moments on an open d shell can be several times too narrow."]}, "run_times": {"this_property": ["r²SCAN single point, 23 runs (28 atoms, spin-polarised): from 10 s (36 k-points) to 50 s (48 k-points) on 16 vCPUs, summing to 8.7 min.", "r²SCAN single point, 2 runs (14 atoms, 72 k-points, spin-polarised): 21 to 22 s each on 4 vCPUs (Intel Xeon).", "UppASD, classical Heisenberg Monte Carlo temperature scan with the model's ground state and spin waves (6 spins and 62 couplings per cell, supercells of some thousands of spins): 17 s on 16 vCPUs (Intel Xeon).", "Together these used 2.4 vCPU-hours."]}}